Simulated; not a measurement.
{"title": "SiH₄(g) → SiH₃* + H*, at the two atoms of one dimer (bare Si and bare Ge) on Si(001)-2×1", "sort": "dissociative adsorption", "process": "epitaxy on Si from the vapour, or its doping, pretreatment or contamination", "equation": "SiH₄(g) → SiH₃* + H*", "surface": "Si(001)-2×1: rows of dimers, eight to a cell. It is clean. The site is the two atoms of one dimer (Si and Ge), which are bare. In the equation, * marks a group on the surface.", "molecules": ["silane"], "series": [{"series": "dissociative adsorption, as the site's atoms change (reaction: SiH₄(g) → SiH₃* + H*; crystal: Si; face: (001)-2×1; cover of the other sites: none; site: the two atoms of one dimer)", "what_changes": "the site's atoms", "here": "at the two atoms of one dimer (bare Si and bare Ge)"}, {"series": "dissociative adsorption, as the reaction changes (crystal: Si; face: (001)-2×1; cover of the other sites: none; at the two atoms of one dimer (bare Si and bare Ge))", "what_changes": "the reaction", "here": "SiH₄(g) → SiH₃* + H*"}, {"series": "dissociative adsorption, as the crystal changes (reaction: SiH₄(g) → SiH₃* + H*; face: (001)-2×1; cover of the other sites: none; strain: that of growth on Si; at the two atoms of one dimer (bare Si and bare Ge))", "what_changes": "the crystal", "here": "Si"}, {"series": "dissociative adsorption, as the cover of the other sites changes (reaction: SiH₄(g) → SiH₃* + H*; crystal: Si; face: (001)-2×1; at the two atoms of one dimer (bare Si and bare Ge))", "what_changes": "the cover of the other sites", "here": "none"}, {"series": "dissociative adsorption, as the site changes (reaction: SiH₄(g) → SiH₃* + H*; crystal: Si; face: (001)-2×1; cover of the other sites: none; site's atoms: Si and Ge)", "what_changes": "the site", "here": "at the two atoms of one dimer (bare Si and bare Ge)"}], "method": {"slab": "The slab has 7 atomic layers, and was built at the bulk's r²SCAN+rVV10 lattice constants. Its lowest two layers are held, as is the underside's ending of H. The top's reconstruction and cover were chosen, and weren't tested against others. For this record DFT relaxed all but the 64 held atoms of the slab's 144 (GeSi₁₁₁H₃₂), in a periodic cell of 15.37 by 15.37 Å at 90° (2.36 nm²) that is 25 Å high.", "dft": "Plane-wave PAW DFT in our DFT code, with a cutoff of 510 eV (around which the plane waves fade out), the single k-point (0.25, 0.25), Gaussian smearing of 0.02 eV and a dipole correction. Each gas is one molecule in a box, at the same cutoff. Structures were converged on r²SCAN+rVV10's own forces, to 0.03 eV/Å unless a doubt says otherwise, by our optimiser, in which a learned potential only chooses the next point. Each energy is then a single point with a search for lower electronic states, magnetic ones included. The values in HSE06-D3(BJ), rev-vdW-DF2 and RPBE are such single points on r²SCAN+rVV10's structures, and not those methods' own minima or saddles. RPBE has no dispersion term, so can put a state that dispersion binds, as it does a large adsorbed molecule, far too high.", "search": "Paths were searched with the potential PET-MAD (PET-MAD-S 1.6, learned from r²SCAN without spin), with D3(BJ) added. From 2 choices of reacting atoms it relaxed 196 poses with the bonds half made, tried to climb from 19 of them to saddles, and drove the bonds from 36 other starts, and found 10 paths, repeats included. The choices were of these sorts: SiH₃ goes to the Si atom and H to the Ge atom; SiH₃ goes to the Ge atom and H to the Si atom. Some of those tries were on this slab with its other bare atoms of group IV capped by H, since the potential can let them catch the fragments. A saddle from there was only a first guess on the bare slab. 3 of the lowest paths were then tried in DFT. The record gives one that runs downhill from the gas if there is one, and otherwise the lowest, preferring those without side reactions. Each saddle has a negative curvature in DFT, and was followed down on both sides. A lower path, or another reaction altogether, may exist. Any barrier between the gas and the path's start wasn't searched for in DFT.", "zero_point_terms": "They are harmonic, from the vibrations of 11 atoms at and around the reacting bonds, with all the others held. Each is for r²SCAN+rVV10's own states, and needn't suit a method whose value is between others.", "warnings": "The optimiser's points go through the program's interface for dynamics, which can warn of a trajectory's energy whenever the search jumps to an unrelated structure. A real change of electronic state at a given structure shows against its single point, and is then listed as a doubt."}, "known_errors": ["This sort of step missed our check against measurements. Against 3 measured activation energies of hydrides' and HCl's sticking on Si(001) and Ge(001), with zero-point terms added and the lowest of our mechanisms for each, r²SCAN+rVV10 was off by 0.33 eV on average (98% of their mean size), and too low in each. On the same structures the error was 0.26 eV (77%) in HSE06-D3(BJ), 0.21 eV (62%) in rev-vdW-DF2, 0.19 eV (57%) in RPBE. An apparent activation energy of sticking is only a rough measure of the saddle's energy from the gas.", "In 94 random steps of this kind, a second search with two to four times the tries found a path more than 0.1 eV lower, or one with no barrier, in 6, where barriers averaged 1.0 eV. Six slower ones hadn't ended, and neither search can find a mechanism that wasn't among its routes.", "On our structures, mostly of non-metals, VASP's single points repeated 133 of r²SCAN+rVV10's barriers to 0.008 eV on average (1% of their mean size), and 159 reaction energies to 0.012 eV (1%). A finer k-mesh moved such values by under 0.01 eV on average (under 1%), and by 0.17 eV at most.", "Energies are electronic ones, extrapolated to no smearing, with no zero-point, thermal or entropy terms and no spin–orbit coupling. They hold for this slab and coverage, and the slab's size wasn't varied for this case."], "reacting_bonds": {"site_and_mechanism": "SiH₃ goes to the Ge atom and H to the Si atom", "bonds_to_form": ["Si145–Ge12", "H146–Si11"], "bonds_to_break": ["Si145–H146"]}, "outcome": "One saddle was found on the path.", "values": [{"quantity": "barrier", "definition": "The energy of the saddle less that of the adsorbed complex. The path itself starts 0.04 eV above the latter, and no barrier between those two was calculated.", "eV": {"r²SCAN+rVV10": 0.38, "HSE06-D3(BJ)": 0.46, "rev-vdW-DF2": 0.46, "RPBE": 0.3}, "agreement": "The slab's 3 methods with dispersion span 0.08 eV, or 21% of r²SCAN+rVV10's value.", "zero_point_term_to_add_eV": {"r²SCAN+rVV10": -0.02}}, {"quantity": "saddle's energy from the gas", "definition": "The energy of the saddle less that of the reactants apart. It's negative where the saddle lies below the gas's level.", "eV": {"r²SCAN+rVV10": -0.11, "HSE06-D3(BJ)": -0.14, "rev-vdW-DF2": 0.03, "RPBE": 0.43}, "agreement": "The slab's 3 methods with dispersion lie on both sides of zero, and span 0.17 eV, or 155% of r²SCAN+rVV10's value. RPBE, without dispersion, has the opposite sign to r²SCAN+rVV10.", "zero_point_term_to_add_eV": {"r²SCAN+rVV10": 0.02}}, {"quantity": "reverse barrier", "definition": "The energy of the saddle less that of the path's end.", "eV": {"r²SCAN+rVV10": 1.86, "HSE06-D3(BJ)": 1.87, "rev-vdW-DF2": 1.7, "RPBE": 1.73}, "agreement": "The slab's 3 methods with dispersion span 0.17 eV, or 9% of r²SCAN+rVV10's value.", "zero_point_term_to_add_eV": {"r²SCAN+rVV10": -0.04}}, {"quantity": "largest rise", "definition": "Each method's own largest rise from one state to a later one, between the reactants and the products, among the states that it calculated. In r²SCAN+rVV10 it's from the adsorbed complex to the saddle.", "eV": {"r²SCAN+rVV10": 0.38, "HSE06-D3(BJ)": 0.46, "rev-vdW-DF2": 0.46, "RPBE": 0.43}, "agreement": "The slab's 3 methods with dispersion span 0.08 eV, or 21% of r²SCAN+rVV10's value.", "zero_point_term_to_add_eV": {"r²SCAN+rVV10": -0.02}}, {"quantity": "adsorption energy", "definition": "The energy of the adsorbed complex less that of the reactants apart. It's negative where the gas binds, before it reacts. Only places near the reacting sites were searched.", "eV": {"r²SCAN+rVV10": -0.49, "HSE06-D3(BJ)": -0.61, "rev-vdW-DF2": -0.43, "RPBE": 0.13}, "agreement": "The slab's 3 methods with dispersion agree on the sign, and span 0.18 eV, or 37% of r²SCAN+rVV10's value. RPBE, without dispersion, has the opposite sign to r²SCAN+rVV10.", "zero_point_term_to_add_eV": {"r²SCAN+rVV10": 0.05}}, {"quantity": "reaction energy", "definition": "The energy of the path's end less that of the reactants apart. It's negative where the step releases energy. The product is the minimum in which this path ends, and may not be the lowest.", "eV": {"r²SCAN+rVV10": -1.96, "HSE06-D3(BJ)": -2.01, "rev-vdW-DF2": -1.67, "RPBE": -1.31}, "agreement": "The slab's 3 methods with dispersion agree on the sign, and span 0.34 eV, or 17% of r²SCAN+rVV10's value. RPBE, without dispersion, has the same sign as r²SCAN+rVV10.", "zero_point_term_to_add_eV": {"r²SCAN+rVV10": 0.06}}], "rate_constants": {"about": "log₁₀ of rates in s⁻¹ over one saddle at one site, by harmonic transition-state theory. Each takes its method's energies, and r²SCAN+rVV10's quantum vibrations of the atoms that the zero-point terms cover, with those under 50 cm⁻¹ raised to that. The spread is that of the methods with dispersion. It isn't the whole error, since tunnelling, other paths, anharmonic motion and the other atoms' entropy are left out. None is given where a barrier is too low for the theory, or from a molecule that the method binds by under 3kT. They haven't been checked against measurements, and aren't rates of growth or etching.", "tables": [{"of": "From the gas over the saddle. It's for a free site and an ideal gas at 1 Torr, and holds while adsorbed molecules mostly desorb again. None is given where they would mostly fill the site.", "rates": [{"celsius": 400, "log10_per_second": {"r²SCAN+rVV10": 3.3, "HSE06-D3(BJ)": 3.6, "rev-vdW-DF2": 2.3, "RPBE": -0.7}, "spread_in_decades": 1.3}, {"celsius": 600, "log10_per_second": {"r²SCAN+rVV10": 3.3, "HSE06-D3(BJ)": 3.5, "rev-vdW-DF2": 2.5, "RPBE": 0.2}, "spread_in_decades": 1.0}, {"celsius": 800, "log10_per_second": {"r²SCAN+rVV10": 3.3, "HSE06-D3(BJ)": 3.5, "rev-vdW-DF2": 2.7, "RPBE": 0.8}, "spread_in_decades": 0.8}, {"celsius": 1000, "log10_per_second": {"r²SCAN+rVV10": 3.4, "HSE06-D3(BJ)": 3.5, "rev-vdW-DF2": 2.8, "RPBE": 1.3}, "spread_in_decades": 0.7}]}, {"of": "From the adsorbed complex over the saddle. The molecule can desorb instead, so this doesn't rank gases by how readily they react.", "rates": [{"celsius": 400, "log10_per_second": {"r²SCAN+rVV10": 9.8, "HSE06-D3(BJ)": 9.1, "rev-vdW-DF2": 9.2, "RPBE": null}, "spread_in_decades": 0.7}, {"celsius": 600, "log10_per_second": {"r²SCAN+rVV10": 10.4, "HSE06-D3(BJ)": 9.9, "rev-vdW-DF2": 9.9, "RPBE": null}, "spread_in_decades": 0.5}, {"celsius": 800, "log10_per_second": {"r²SCAN+rVV10": 10.8, "HSE06-D3(BJ)": 10.4, "rev-vdW-DF2": 10.4, "RPBE": null}, "spread_in_decades": 0.4}, {"celsius": 1000, "log10_per_second": {"r²SCAN+rVV10": 11.1, "HSE06-D3(BJ)": 10.7, "rev-vdW-DF2": 10.8, "RPBE": null}, "spread_in_decades": 0.4}]}, {"of": "Backwards from the path's end over the saddle.", "rates": [{"celsius": 400, "log10_per_second": {"r²SCAN+rVV10": -1.0, "HSE06-D3(BJ)": -1.1, "rev-vdW-DF2": 0.2, "RPBE": -0.1}, "spread_in_decades": 1.3}, {"celsius": 600, "log10_per_second": {"r²SCAN+rVV10": 2.2, "HSE06-D3(BJ)": 2.1, "rev-vdW-DF2": 3.0, "RPBE": 2.9}, "spread_in_decades": 0.9}, {"celsius": 800, "log10_per_second": {"r²SCAN+rVV10": 4.1, "HSE06-D3(BJ)": 4.1, "rev-vdW-DF2": 4.9, "RPBE": 4.7}, "spread_in_decades": 0.8}, {"celsius": 1000, "log10_per_second": {"r²SCAN+rVV10": 5.5, "HSE06-D3(BJ)": 5.4, "rev-vdW-DF2": 6.1, "RPBE": 6.0}, "spread_in_decades": 0.7}]}]}, "notes": ["HSE06-D3(BJ)'s values are less sure, since the program warned of the surface before the step, the saddle, the path's end and the adsorbed complex (dispersion reference change)."], "states": {"about": "All of these are r²SCAN+rVV10's, unless a key names another method. An atom's number is its place in the cell, and a bonded neighbour is any atom within about 1.3 times the sum of the covalent radii, which at a saddle can be a mere contact. Energies count from the surface before the step, with any arriving gas far away. An imaginary wavenumber is from DFT's curvature along a direction that the optimiser's model gave, so its size is a lower limit. Stiff vibrations are the harmonic ones above 1300 cm⁻¹, of the atoms around the reacting bonds alone. Bader's charges are left out where their basins were doubtful, and on a slab with covalent bonds between like atoms, where their signs can mislead. Löwdin's are on another scale, and are too positive by the electrons that their orbitals miss, as their mean shows. A slab's gap and edges are those of the whole thin slab at its k-points, surface states and underside included, so they aren't the material's own. Those points omit Γ, so they can overstate even the slab's gap, and serve only to compare states. Where a molecule has no bound empty level, its LUMO is a state of its box. The dipole is the whole cell's, and is positive where its positive end is on top.", "in_order": [{"state": "the surface before the step", "is": "a minimum", "bonded_neighbours_Å": {"Si11": "Si23 2.33, Si27 2.33, Ge12 2.45", "Ge12": "Si11 2.45, Si24 2.47, Si28 2.47"}, "loewdin_charges_e": {"Si11": 0.27, "Ge12": -0.16, "mean of all atoms": 0.04}, "gap_eV": {"r²SCAN+rVV10": 0.59, "HSE06-D3(BJ)": 0.97}, "band_edges_from_the_vacuum_eV": {"r²SCAN+rVV10": {"highest_filled": -5.33, "lowest_empty": -4.74}, "HSE06-D3(BJ)": {"highest_filled": -5.49, "lowest_empty": -4.53}}, "dipole_e_Å": -0.3}, {"state": "the arriving gas", "is": "a molecule of SiH₄", "lengths_Å": {"Si145–H146": 1.48}, "stiff_vibrations_per_cm": [2237, 2242, 2243, 2244], "bonded_neighbours_Å": {"Si145": "H148 1.48, H147 1.48, H146 1.48, H149 1.48", "H146": "Si145 1.48"}, "loewdin_charges_e": {"Si145": 0.56, "H146": -0.08, "mean of all atoms": 0.05}, "homo_lumo_gap_eV": {"r²SCAN+rVV10": 8.81, "HSE06-D3(BJ)": 9.0}}, {"state": "the adsorbed complex", "is": "a minimum off the path, the lowest that was found with the gas whole, which may lie at another site", "energy_eV": -0.49, "lengths_Å": {"Si145–H146": 1.57, "H146–Si11": 1.78, "Si145–Si11": 2.96}, "stiff_vibrations_per_cm": [1728, 2241, 2275, 2293], "bonded_neighbours_Å": {"Si11": "H146 1.78, Si23 2.35, Si27 2.35, Ge12 2.49", "Si145": "H147 1.47, H148 1.47, H149 1.48, H146 1.57", "H146": "Si145 1.57, Si11 1.78"}, "loewdin_charges_e": {"Si11": 0.24, "Si145": 0.66, "H146": -0.07, "mean of all atoms": 0.04}, "gap_eV": {"r²SCAN+rVV10": 0.62, "HSE06-D3(BJ)": 1.0}, "dipole_e_Å": -0.03}, {"state": "the path's start", "is": "a minimum", "energy_eV": -0.45, "lengths_Å": {"Si145–Ge12": 3.69, "H146–Si11": 1.79, "Si145–H146": 1.55}}, {"state": "the saddle", "is": "a saddle", "energy_eV": -0.11, "lengths_Å": {"Si145–Ge12": 2.79, "H146–Si11": 1.56, "Si145–H146": 1.83}, "angles_deg": {"H146–Si145–Ge12": 87, "Si145–H146–Si11": 103}, "imaginary_wavenumber_per_cm": 228, "stiff_vibrations_per_cm": [1855, 2173, 2184, 2260], "bonded_neighbours_Å": {"Si11": "H146 1.56, Si23 2.35, Si27 2.38, Si145 2.67, Ge12 2.53", "Ge12": "Si24 2.45, Si28 2.46, Si11 2.53, Si145 2.79", "Si145": "H149 1.48, H148 1.49, H147 1.49, H146 1.83, Si11 2.67, Ge12 2.79", "H146": "Si11 1.56, Si145 1.83"}, "loewdin_charges_e": {"Si11": 0.17, "Ge12": -0.18, "Si145": 0.62, "H146": -0.02, "mean of all atoms": 0.04}, "gap_eV": {"r²SCAN+rVV10": 0.64, "HSE06-D3(BJ)": 1.02}, "dipole_e_Å": -0.1}, {"state": "the path's end", "is": "a minimum", "energy_eV": -1.96, "lengths_Å": {"Si145–Ge12": 2.37, "H146–Si11": 1.49, "Si145–H146": 4.08}, "stiff_vibrations_per_cm": [2160, 2200, 2217, 2225], "bonded_neighbours_Å": {"Si11": "H146 1.49, Si27 2.36, Si23 2.36, Ge12 2.44", "Ge12": "Si145 2.37, Si24 2.41, Si28 2.41, Si11 2.44", "Si145": "H147 1.48, H149 1.48, H148 1.49, Ge12 2.37", "H146": "Si11 1.49"}, "loewdin_charges_e": {"Si11": 0.19, "Ge12": -0.08, "Si145": 0.46, "H146": -0.04, "mean of all atoms": 0.04}, "gap_eV": {"r²SCAN+rVV10": 0.64, "HSE06-D3(BJ)": 1.02}, "dipole_e_Å": -0.2}]}, "structures": {"about": "Positions in Å of the reacting groups and the atoms that hold them, with the vacuum along +z. The slab is periodic in its plane, so two bonded atoms may be printed a cell apart. The minima and saddles are r²SCAN+rVV10's.", "the path's start": "Si11 8.57 7.69 14.69; Ge12 10.95 7.69 15.41; Si23 7.80 5.67 13.77; Si24 11.42 5.87 13.81; Si27 7.80 9.70 13.77; Si28 11.42 9.50 13.81; Si145 8.03 7.70 17.69; H146 7.59 7.69 16.20; H147 6.73 7.65 18.38; H148 8.84 6.48 17.91; H149 8.76 8.96 17.92", "the saddle": "Si11 8.48 7.67 14.78; Ge12 10.96 7.72 15.30; Si23 7.80 5.66 13.77; Si24 11.41 5.85 13.79; Si27 7.83 9.73 13.77; Si28 11.41 9.58 13.76; Si145 9.11 7.08 17.30; H146 7.83 7.79 16.19; H147 7.86 6.47 17.83; H148 10.12 6.00 17.41; H149 9.42 8.32 18.04", "the path's end": "Si11 8.31 7.69 14.98; Ge12 10.75 7.68 15.07; Si23 7.81 5.71 13.80; Si24 11.42 5.79 13.74; Si27 7.80 9.66 13.80; Si28 11.42 9.58 13.75; Si145 11.80 7.66 17.19; H146 7.80 7.69 16.39; H147 11.37 6.47 17.96; H148 13.27 7.62 16.98; H149 11.45 8.89 17.95"}, "run_times": ["relaxations with the learned potential PET-MAD and D3(BJ) (144 atoms): 45 s on 8 vCPUs (Intel Xeon).", "r²SCAN+rVV10 relaxation in our DFT code, with the learned potential PET-MAD choosing the steps, 5 runs (144 to 149 atoms): 54 to 116 s each on 16 vCPUs (AMD EPYC).", "r²SCAN+rVV10 single point in our DFT code, with a search for lower electronic states, 8 runs (144 to 149 atoms): 119 to 217 s each on 16 vCPUs (AMD EPYC).", "search for the step's paths with the learned potential PET-MAD and D3(BJ), 2 runs (149 to 163 atoms): 1,046 to 6,684 s each on 16 vCPUs (AMD EPYC).", "r²SCAN+rVV10 relaxation of a molecule in our DFT code, with the learned potential PET-MAD choosing the steps (5 atoms): 19 s on 8 vCPUs (AMD EPYC).", "r²SCAN+rVV10 single point of a molecule in our DFT code, with a search for lower electronic states (5 atoms): 20 s on 8 vCPUs (AMD EPYC).", "r²SCAN+rVV10 search for saddles and their ends in our DFT code, with the learned potential PET-MAD choosing the steps (149 atoms): 1,188 s on 16 vCPUs (AMD EPYC).", "rev-vdW-DF2 single point of a molecule in our DFT code, with a search for lower electronic states (5 atoms): 10 s on 8 vCPUs (AMD EPYC).", "RPBE single point of a molecule in our DFT code, with a search for lower electronic states (5 atoms): 6 s on 8 vCPUs (AMD EPYC).", "HSE06-D3(BJ) single point of a molecule in our DFT code, with a search for lower electronic states (5 atoms): 15 s on 8 vCPUs (AMD EPYC).", "rev-vdW-DF2 single point in our DFT code, with a search for lower electronic states (144 atoms): 67 s on 16 vCPUs (AMD EPYC).", "RPBE single point in our DFT code, with a search for lower electronic states (144 atoms): 48 s on 16 vCPUs (AMD EPYC).", "HSE06-D3(BJ) single point in our DFT code, with a search for lower electronic states (144 atoms): 21 s on one H200.", "rev-vdW-DF2 single points on 3 structures in our DFT code, with a search for lower electronic states (149 atoms): 222 s on 16 vCPUs (AMD EPYC).", "RPBE single points on 3 structures in our DFT code, with a search for lower electronic states (149 atoms): 171 s on 16 vCPUs (AMD EPYC).", "HSE06-D3(BJ) single points on 3 structures in our DFT code, with a search for lower electronic states (149 atoms): 55 s on one H200.", "r²SCAN+rVV10 force constants by finite differences in our DFT code, 4 runs (144 to 149 atoms): 310 to 961 s each on 16 vCPUs (AMD EPYC).", "r²SCAN+rVV10 force constants by finite differences in our DFT code (5 atoms): 48 s on 8 vCPUs (AMD EPYC)."]}